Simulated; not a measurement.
{"formula": "LaYNb", "space_group": "P4/nmm", "property": "magnetic ground state among collinear orders", "method": {"name": "r²SCAN", "program": "dft", "known_error": "On metals with no moment on V to Ni or in an f shell in our tests, it told rightly whether a magnet has a net moment or is an antiferromagnet in 4 of 7, gave moments to 7 of 18 that have no magnetic order, and made weak magnets' moments several times too large. Its competing phases and elements may have used any of our builds. Put on one zero, their energies agreed within 0.13 meV per atom in nine of ten, but about one magnetic run in fifty ended in another state."}, "notes": ["The moments are spins alone, and a site's is that within a sphere whose radius is about 0.4 of its atom's shortest bond.", "The polarisation is averaged over about 0.1 eV.", "r²SCAN can give a metal moments that are too large, or that the real one lacks, and can choose the wrong order."], "caution": "Some of these results are doubtful; see the notes after them.", "structure": {"origin_choice": 2, "cell": {"a": 3.586, "c": 13.561}, "sites": [["La", "2c", 0.25, 0.25, 0.1014], ["Y", "2c", 0.25, 0.25, 0.6947], ["Nb", "2c", 0.25, 0.25, 0.4575]], "relaxed_in": "r²SCAN", "starting_structure": "a calculated one from the Alexandria database"}, "values": {"magnetic_order": "ferromagnetic", "kind_of_order_is_decided_in_this_method": false, "net_moment_μB_per_formula_unit": 0.4, "magnetisation_T": 0.053, "site_moments_μB": {"Y": 0.2}, "spin_polarisation_at_fermi_level_percent": 34, "list_of_orders": [{"order": "parallel spins", "energy_meV_per_magnetic_atom": 0}, {"order": "spins opposed in all of the Y–Y pairs at 5.86 Å", "energy_meV_per_magnetic_atom": 3.0}, {"order": "no moments", "energy_meV_per_magnetic_atom": 40}]}, "ground_state": {"method": "r²SCAN", "program": "dft", "energy_above_hull_meV_per_atom": 121}, "notes_on_the_results": {"notes": ["By their coarse meshes of k-points, the list's energies can be several meV off.", "The magnetic order is undecided, since the lowest states are too close to rank with confidence. One of them has opposed spins and no net moment, and the values are for another.", "This is the lowest state found from eight collinear starts. The list's distances and energies, per Y, are from rougher runs with fewer k-points, on the structure relaxed from parallel spins. With the full k-points, and relaxed only where that promised a gain, the best other state lies 0.5 meV per Y higher."]}}